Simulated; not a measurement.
{"material": "amorphous As₂₆Si₅S₆₉", "family": "chalcogenide glasses", "design": {"Ge": 0, "As": 26, "Sb": 0, "Si": 5, "Ga": 0, "chalcogens": {"S": 100}}, "nominal_atomic_percent": {"As": 26, "Si": 5, "S": 69.0}, "method": "A learned potential (a NEP fitted to r²SCAN-D3) cooled 16 melts of about 400 atoms from 1400 K at 0.5 K/ps in LAMMPS. The melts were cooled under 0.1 GPa, which was then released. The densities and neighbours are the potential's, at 300 K, over the 16 that stayed amorphous. The mean coordination counts an atom's neighbours, which lie within 1.18 times the sum of the covalent radii. The neighbours are counted in the same way. The rest are means over small cells, which the potential quenched faster. r²SCAN-D3 in the DFT code relaxed the atoms without spin, in a cell whose volume the potential had set, and HSE06 was run on the result. A gap lies between a cell's highest filled and lowest empty levels at Γ. The gap without tail states leaves about four orbitals per hundred atoms out of each band. The formation energy is from the elements' crystals, with no correction. The quench is many orders of magnitude faster than any real melt's, and the glass has no hydrogen or pores, so a deposited film may be denser or lighter. This composition may crystallise or unmix when it is really melted. In tests r²SCAN-D3 lowered the potential's resting cells by 20 to 75 meV/atom, so the potential's structures are approximate.", "check_against_measurements": {"summary": "This method's density was compared with 44 bulk chalcogenide glasses. It was 5% low on average and 12% low at worst, and a change between any two was off by 4.4% (root mean square). Between like glasses of one series it did no better than keeping the volume of an atom constant. The error follows the composition, for a reason that is unchecked. Ge–As–Se glasses with at most 25% Ge and at least 60% Se were 6 to 10% too light and GeS₂ 12%, while selenides with 33 to 40% Ge were within 2%, glasses with Ga within about 3%, and tellurides 0 to 5% too light. The number density is the same quantity over the known mean mass, so it has the same errors. No deposited film was compared, and nor was any gap, formation energy or coordination number.", "properties": {"density": {"bar": "met", "least_change_taken_as_resolved": "13%"}, "number density": {"bar": "met", "least_change_taken_as_resolved": "13%"}}}, "density_g_per_cm3": {"mean": 2.576, "standard_error": 0.006}, "atoms_per_nm3": {"mean": 36.076, "standard_error": 0.09}, "mean_coordination": {"mean": 2.36, "standard_error": 0.001}, "formation_energy_ev_per_atom": {"mean": -0.131, "standard_error": 0.006}, "r2scan_gap_ev": {"mean": 1.461, "standard_error": 0.217}, "r2scan_gap_without_tail_states_ev": {"mean": 2.301, "standard_error": 0.069}, "hse06_gap_ev": {"mean": 2.061, "standard_error": 0.246}, "hse06_gap_without_tail_states_ev": {"mean": 2.963, "standard_error": 0.073}, "each_glass_density_g_per_cm3": [2.583, 2.595, 2.571, 2.588, 2.61, 2.525, 2.602, 2.591, 2.555, 2.579, 2.531, 2.581, 2.545, 2.602, 2.598, 2.565], "neighbours": {"As": {"As": {"number": 0.005, "distance_angstrom": 2.636}, "Si": {"number": 0.001, "distance_angstrom": 2.703}, "S": {"number": 3.01, "distance_angstrom": 2.292}}, "Si": {"As": {"number": 0.003, "distance_angstrom": 2.703}, "Si": {"number": 0.019, "distance_angstrom": 2.6}, "S": {"number": 4.0, "distance_angstrom": 2.131}}, "S": {"As": {"number": 1.134, "distance_angstrom": 2.292}, "Si": {"number": 0.29, "distance_angstrom": 2.131}, "S": {"number": 0.569, "distance_angstrom": 2.053}}}, "small_cells": {"asked": 6, "relaxed": 6, "with_hse06": 6, "whose_relaxation_ended_early": 0, "with_crystalline_order": 0}, "run_times": ["a learned potential's quench at 0.5 K/ps in LAMMPS, 4 melts to a run, 4 runs (400 atoms): 4,254 to 6,722 s each on 4 vCPUs (AMD EPYC, Intel Xeon).", "a learned potential's quench of 6 small cells in LAMMPS (78 atoms): 259 s on 4 vCPUs (AMD EPYC).", "r²SCAN-D3 relaxation, 6 runs (78 to 83 atoms): 149 to 314 s each on 16 vCPUs (AMD EPYC, Intel Xeon).", "r²SCAN-D3 single point, 6 runs (78 to 83 atoms): 10 to 14 s each on 16 vCPUs (AMD EPYC, Intel Xeon).", "HSE06 single point, 6 runs (78 to 83 atoms): 17 to 47 s each on 16 vCPUs (AMD EPYC, Intel Xeon)."]}